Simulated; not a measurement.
{"material": "amorphous Al₀.₇Hf₀.₃O₁N₀.₄₃ on GaN", "family": "amorphous insulators on GaN and silicon carbide", "design": {"channel": "GaN", "host": "Al", "guest": "Hf", "share": 0.3, "nitrogen": 0.3}, "what": "one periodic stack of amorphous Al₀.₇Hf₀.₃O₁N₀.₄₃ and GaN(0001), with two interfaces", "formula": "Al37Ga120Hf16H18N145O59", "method": "Quenched from the melt with the learned potential PET-MAD, and partly relaxed in r²SCAN with the channel's inner planes held. The barriers use this stack's line-up, HSE06 edges for the channel, and dielectric-dependent PBE0 edges for the vibrating glass. The channel is two mirrored halves, whose backs are capped with hydrogen and face each other across a gap.", "check_against_measurements": {"summary": "Barriers for holes were compared with 18 photoemission values from three groups, mostly of simple oxides on GaN. A change of insulator within one group's values was 0.63 eV off, against 1.03 eV for predicting no change, but among the metal oxides alone it was hardly better than predicting no change. Barriers for electrons failed the same check (1.6 eV off, no better than no change), and oxynitrides, the interface's own dipole and the other properties are unchecked.", "properties": {"barrier for holes": {"bar": "missed, with an error in a change of 0.63 eV, where 0.5 was allowed and predicting no change gives 1.03", "least_change_taken_as_resolved": "0.65 eV"}}, "failed": {"barrier for electrons": "an error in a change of 1.63 eV, against a bar of 0.50 and 1.60 for predicting no change"}}, "known_limit": "Against 12 measured cases on GaN and SiC, ten of this method's conduction edges were within about 0.8 eV, as often high as low. MgO's was about 3 eV too low, and that of an oxide of Al and Ti 1.5 eV too high. So a change in the barrier for electrons between insulators was no better than predicting none.", "caveats": ["By our own rule, a cell is partly crystallised if its cations' strongest Bragg peak is over half a perfect crystal's. Glassy ones have 0.15 to 0.4 of it, and some lie between.", "The hybrid's gaps of these glasses can miss those of real films by about 2 eV either way. Silica's is 9.9 eV against a measured 8.9 (Afanas'ev and Stesmans, 2000), and MgO's barriers on GaN are 2.3 eV for holes and 0.1 for electrons, against a measured 1.2 and 2.8 (Supardan and colleagues, 2019)."], "against_photoemission": "This very pair wasn't compared. In the check's Al₂O₃ on GaN, the insulator's conduction edge over the channel's valence edge is 0.13 eV above the median of 3 series of measurements (whose values span 0.8 eV), and the barrier for holes is within 0.1 eV of the median of 2 series of measurements (whose values span 0.8 eV). Nitrogen moves the valence edge, and this design may miss by another amount.", "quench_ps": 13.8, "partly_crystallised": false, "strongest_bragg_peak_of_the_cations": 0.267, "barriers_ev": {"electrons": 1.322, "holes": 0.582}, "r2scan_gap_at_one_k_point_ev": 1.198, "largest_force_left_ev_angstrom": 0.067, "structure_from_learned_potential": {"lattice_angstrom": [[9.567, 5.524, 0.0], [-9.567, 5.524, 0.0], [0.0, 0.0, 46.252]], "sites_fractional": [["Ga", 0.0002, 0.4975, 0.6061], ["Ga", 0.1706, 0.8289, 0.6036], ["Ga", 0.0014, 0.9931, 0.6066], ["Ga", 0.1642, 0.3239, 0.6079], ["Ga", 0.3393, 0.6616, 0.6054], ["Ga", 0.3269, 0.1556, 0.6083], ["Ga", 0.5024, 0.4932, 0.607], ["Ga", 0.6678, 0.8284, 0.6053], ["Ga", 0.5009, 0.9964, 0.6106], ["Ga", 0.6678, 0.3278, 0.6044], ["Ga", 0.8319, 0.6595, 0.6035], ["Ga", 0.8361, 0.1655, 0.606], ["N", 0.1706, 0.6603, 0.5924], ["N", 0.338, 0.9962, 0.593], ["N", 0.1644, 0.1594, 0.5925], ["N", 0.3329, 0.4914, 0.5938], ["N", 0.5032, 0.8336, 0.5932], ["N", 0.4964, 0.3235, 0.5931], ["N", 0.6641, 0.6613, 0.5914], ["N", 0.836, 0.9973, 0.5935], ["N", 0.6654, 0.1581, 0.5935], ["N", 0.8344, 0.4938, 0.5907], ["N", 0.0028, 0.8296, 0.5918], ["N", 0.0028, 0.3321, 0.5931], ["Ga", 0.167, 0.6653, 0.5501], ["Ga", 0.3352, 0.0007, 0.5508], ["Ga", 0.1668, 0.1658, 0.5506], ["Ga", 0.3332, 0.4983, 0.5509], ["Ga", 0.5005, 0.8346, 0.5508], ["Ga", 0.499, 0.3319, 0.5508], ["Ga", 0.6656, 0.6657, 0.5498], ["Ga", 0.8341, 0.9998, 0.5506], ["Ga", 0.6657, 0.1646, 0.5508], ["Ga", 0.8336, 0.499, 0.5494], ["Ga", 0.0005, 0.8336, 0.5498], ["Ga", 0.001, 0.3336, 0.5506], ["N", 0.0, 0.5, 0.5366], ["N", 0.1667, 0.8333, 0.5366], ["N", 0.0, 0.0, 0.5366], ["N", 0.1667, 0.3333, 0.5366], ["N", 0.3333, 0.6667, 0.5366], ["N", 0.3333, 0.1667, 0.5366], ["N", 0.5, 0.5, 0.5366], ["N", 0.6667, 0.8333, 0.5366], ["N", 0.5, 0.0, 0.5366], ["N", 0.6667, 0.3333, 0.5366], ["N", 0.8333, 0.6667, 0.5366], ["N", 0.8333, 0.1667, 0.5366], ["Ga", 0.0, 0.5, 0.4943], ["Ga", 0.1667, 0.8333, 0.4943], ["Ga", 0.0, 0.0, 0.4943], ["Ga", 0.1667, 0.3333, 0.4943], ["Ga", 0.3333, 0.6667, 0.4943], ["Ga", 0.3333, 0.1667, 0.4943], ["Ga", 0.5, 0.5, 0.4943], ["Ga", 0.6667, 0.8333, 0.4943], ["Ga", 0.5, 0.0, 0.4943], ["Ga", 0.6667, 0.3333, 0.4943], ["Ga", 0.8333, 0.6667, 0.4943], ["Ga", 0.8333, 0.1667, 0.4943], ["N", 0.1667, 0.6667, 0.4805], ["N", 0.3333, 1.0, 0.4805], ["N", 0.1667, 0.1667, 0.4805], ["N", 0.3333, 0.5, 0.4805], ["N", 0.5, 0.8333, 0.4805], ["N", 0.5, 0.3333, 0.4805], ["N", 0.6667, 0.6667, 0.4805], ["N", 0.8333, 1.0, 0.4805], ["N", 0.6667, 0.1667, 0.4805], ["N", 0.8333, 0.5, 0.4805], ["N", 0.0, 0.8333, 0.4805], ["N", 1.0, 0.3333, 0.4805], ["Ga", 0.1667, 0.6667, 0.4382], ["Ga", 0.3333, 1.0, 0.4382], ["Ga", 0.1667, 0.1667, 0.4382], ["Ga", 0.3333, 0.5, 0.4382], ["Ga", 0.5, 0.8333, 0.4382], ["Ga", 0.5, 0.3333, 0.4382], ["Ga", 0.6667, 0.6667, 0.4382], ["Ga", 0.8333, 1.0, 0.4382], ["Ga", 0.6667, 0.1667, 0.4382], ["Ga", 0.8333, 0.5, 0.4382], ["Ga", 0.0, 0.8333, 0.4382], ["Ga", 1.0, 0.3333, 0.4382], ["N", 0.0, 0.5, 0.4243], ["N", 0.1667, 0.8333, 0.4243], ["N", 0.0, 0.0, 0.4243], ["N", 0.1667, 0.3333, 0.4243], ["N", 0.3333, 0.6667, 0.4243], ["N", 0.3333, 0.1667, 0.4243], ["N", 0.5, 0.5, 0.4243], ["N", 0.6667, 0.8333, 0.4243], ["N", 0.5, 0.0, 0.4243], ["N", 0.6667, 0.3333, 0.4243], ["N", 0.8333, 0.6667, 0.4243], ["N", 0.8333, 0.1667, 0.4243], ["Ga", 0.0, 0.5, 0.382], ["Ga", 0.1667, 0.8333, 0.382], ["Ga", 0.0, 0.0, 0.382], ["Ga", 0.1667, 0.3333, 0.382], ["Ga", 0.3333, 0.6667, 0.382], ["Ga", 0.3333, 0.1667, 0.382], ["Ga", 0.5, 0.5, 0.382], ["Ga", 0.6667, 0.8333, 0.382], ["Ga", 0.5, 0.0, 0.382], ["Ga", 0.6667, 0.3333, 0.382], ["Ga", 0.8333, 0.6667, 0.382], ["Ga", 0.8333, 0.1667, 0.382], ["N", 0.1667, 0.6667, 0.3682], ["N", 0.3333, 1.0, 0.3682], ["N", 0.1667, 0.1667, 0.3682], ["N", 0.3333, 0.5, 0.3682], ["N", 0.5, 0.8333, 0.3682], ["N", 0.5, 0.3333, 0.3682], ["N", 0.6667, 0.6667, 0.3682], ["N", 0.8333, 1.0, 0.3682], ["N", 0.6667, 0.1667, 0.3682], ["N", 0.8333, 0.5, 0.3682], ["N", 0.0, 0.8333, 0.3682], ["N", 1.0, 0.3333, 0.3682], ["H", 0.3333, 1.0, 0.3461], ["H", 0.1667, 0.1667, 0.3461], ["H", 0.3333, 0.5, 0.3461], ["H", 0.5, 0.8333, 0.3461], ["H", 0.6667, 0.6667, 0.3461], ["H", 0.6667, 0.1667, 0.3461], ["H", 0.8333, 0.5, 0.3461], ["H", 0.0, 0.8333, 0.3461], ["H", 1.0, 0.3333, 0.3461], ["Ga", 0.0007, 0.5013, 0.9998], ["Ga", 0.1748, 0.8426, 0.9949], ["Ga", 0.0084, 0.0095, 0.997], ["Ga", 0.1681, 0.3381, 0.0028], ["Ga", 0.3334, 0.673, 0.9981], ["Ga", 0.3393, 0.1737, 0.0004], ["Ga", 0.4982, 0.5139, 0.001], ["Ga", 0.6706, 0.84, 0.9993], ["Ga", 0.5049, 0.0055, 0.9981], ["Ga", 0.6656, 0.3362, 0.0045], ["Ga", 0.8366, 0.6742, 0.9992], ["Ga", 0.8359, 0.172, 0.9993], ["N", 0.166, 0.6723, 0.0117], ["N", 0.3367, 0.004, 0.013], ["N", 0.1712, 0.1724, 0.0144], ["N", 0.3302, 0.508, 0.0147], ["N", 0.5011, 0.8358, 0.0129], ["N", 0.5004, 0.3437, 0.0152], ["N", 0.6712, 0.6749, 0.014], ["N", 0.8393, 0.0061, 0.0126], ["N", 0.6706, 0.1705, 0.0146], ["N", 0.8374, 0.5065, 0.0139], ["N", 0.0067, 0.8403, 0.012], ["N", 0.9998, 0.3367, 0.0141], ["Ga", 0.1671, 0.6684, 0.0549], ["Ga", 0.3334, 0.9997, 0.0553], ["Ga", 0.1669, 0.1663, 0.0562], ["Ga", 0.3333, 0.5016, 0.0566], ["Ga", 0.5, 0.8334, 0.0554], ["Ga", 0.4989, 0.3343, 0.0568], ["Ga", 0.6678, 0.6681, 0.0561], ["Ga", 0.8348, 0.0006, 0.0553], ["Ga", 0.6669, 0.1658, 0.0564], ["Ga", 0.8349, 0.502, 0.0563], ["Ga", 0.0022, 0.835, 0.0547], ["Ga", 0.9993, 0.3335, 0.0564], ["N", 0.0, 0.5, 0.07], ["N", 0.1667, 0.8333, 0.07], ["N", 0.0, 0.0, 0.07], ["N", 0.1667, 0.3333, 0.07], ["N", 0.3333, 0.6667, 0.07], ["N", 0.3333, 0.1667, 0.07], ["N", 0.5, 0.5, 0.07], ["N", 0.6667, 0.8333, 0.07], ["N", 0.5, 0.0, 0.07], ["N", 0.6667, 0.3333, 0.07], ["N", 0.8333, 0.6667, 0.07], ["N", 0.8333, 0.1667, 0.07], ["Ga", 0.0, 0.5, 0.1123], ["Ga", 0.1667, 0.8333, 0.1123], ["Ga", 0.0, 0.0, 0.1123], ["Ga", 0.1667, 0.3333, 0.1123], ["Ga", 0.3333, 0.6667, 0.1123], ["Ga", 0.3333, 0.1667, 0.1123], ["Ga", 0.5, 0.5, 0.1123], ["Ga", 0.6667, 0.8333, 0.1123], ["Ga", 0.5, 0.0, 0.1123], ["Ga", 0.6667, 0.3333, 0.1123], ["Ga", 0.8333, 0.6667, 0.1123], ["Ga", 0.8333, 0.1667, 0.1123], ["N", 0.1667, 0.6667, 0.1261], ["N", 0.3333, 1.0, 0.1261], ["N", 0.1667, 0.1667, 0.1261], ["N", 0.3333, 0.5, 0.1261], ["N", 0.5, 0.8333, 0.1261], ["N", 0.5, 0.3333, 0.1261], ["N", 0.6667, 0.6667, 0.1261], ["N", 0.8333, 1.0, 0.1261], ["N", 0.6667, 0.1667, 0.1261], ["N", 0.8333, 0.5, 0.1261], ["N", 0.0, 0.8333, 0.1261], ["N", 1.0, 0.3333, 0.1261], ["Ga", 0.1667, 0.6667, 0.1685], ["Ga", 0.3333, 1.0, 0.1685], ["Ga", 0.1667, 0.1667, 0.1685], ["Ga", 0.3333, 0.5, 0.1685], ["Ga", 0.5, 0.8333, 0.1685], ["Ga", 0.5, 0.3333, 0.1685], ["Ga", 0.6667, 0.6667, 0.1685], ["Ga", 0.8333, 1.0, 0.1685], ["Ga", 0.6667, 0.1667, 0.1685], ["Ga", 0.8333, 0.5, 0.1685], ["Ga", 0.0, 0.8333, 0.1685], ["Ga", 1.0, 0.3333, 0.1685], ["N", 0.0, 0.5, 0.1823], ["N", 0.1667, 0.8333, 0.1823], ["N", 0.0, 0.0, 0.1823], ["N", 0.1667, 0.3333, 0.1823], ["N", 0.3333, 0.6667, 0.1823], ["N", 0.3333, 0.1667, 0.1823], ["N", 0.5, 0.5, 0.1823], ["N", 0.6667, 0.8333, 0.1823], ["N", 0.5, 0.0, 0.1823], ["N", 0.6667, 0.3333, 0.1823], ["N", 0.8333, 0.6667, 0.1823], ["N", 0.8333, 0.1667, 0.1823], ["Ga", 0.0, 0.5, 0.2246], ["Ga", 0.1667, 0.8333, 0.2246], ["Ga", 0.0, 0.0, 0.2246], ["Ga", 0.1667, 0.3333, 0.2246], ["Ga", 0.3333, 0.6667, 0.2246], ["Ga", 0.3333, 0.1667, 0.2246], ["Ga", 0.5, 0.5, 0.2246], ["Ga", 0.6667, 0.8333, 0.2246], ["Ga", 0.5, 0.0, 0.2246], ["Ga", 0.6667, 0.3333, 0.2246], ["Ga", 0.8333, 0.6667, 0.2246], ["Ga", 0.8333, 0.1667, 0.2246], ["N", 0.1667, 0.6667, 0.2384], ["N", 0.3333, 1.0, 0.2384], ["N", 0.1667, 0.1667, 0.2384], ["N", 0.3333, 0.5, 0.2384], ["N", 0.5, 0.8333, 0.2384], ["N", 0.5, 0.3333, 0.2384], ["N", 0.6667, 0.6667, 0.2384], ["N", 0.8333, 1.0, 0.2384], ["N", 0.6667, 0.1667, 0.2384], ["N", 0.8333, 0.5, 0.2384], ["N", 0.0, 0.8333, 0.2384], ["N", 1.0, 0.3333, 0.2384], ["H", 0.3333, 1.0, 0.2605], ["H", 0.1667, 0.1667, 0.2605], ["H", 0.3333, 0.5, 0.2605], ["H", 0.5, 0.8333, 0.2605], ["H", 0.6667, 0.6667, 0.2605], ["H", 0.6667, 0.1667, 0.2605], ["H", 0.8333, 0.5, 0.2605], ["H", 0.0, 0.8333, 0.2605], ["H", 1.0, 0.3333, 0.2605], ["N", 0.6906, 0.1744, 0.6994], ["Hf", 0.8909, 0.4771, 0.7689], ["O", 0.3352, 0.827, 0.8969], ["O", 0.7935, 0.4878, 0.6904], ["O", 0.2188, 0.6958, 0.6918], ["N", 0.2927, 0.2865, 0.8628], ["N", 0.1667, 0.4838, 0.9149], ["Al", 0.1328, 0.0534, 0.7919], ["N", 0.0043, 0.7791, 0.692], ["Al", 0.8542, 0.2703, 0.837], ["O", 0.3533, 0.6496, 0.7387], ["O", 0.9779, 0.627, 0.9101], ["O", 0.0093, 0.3335, 0.6904], ["O", 0.8528, 0.1874, 0.6462], ["N", 0.0514, 0.031, 0.9566], ["Hf", 0.3878, 0.6555, 0.8235], ["O", 0.6887, 0.3409, 0.6443], ["O", 0.2728, 0.9741, 0.6946], ["N", 0.4554, 0.1343, 0.9036], ["O", 0.0716, 0.178, 0.803], ["Al", 0.6466, 0.1654, 0.8943], ["N", 0.933, 0.3655, 0.8], ["O", 0.2217, 0.9508, 0.7909], ["Al", 0.9414, 0.0729, 0.8306], ["O", 0.1516, 0.284, 0.6472], ["O", 0.1136, 0.1295, 0.6924], ["Al", 0.5121, 0.3778, 0.9509], ["N", 0.4871, 0.5268, 0.9601], ["O", 0.9761, 0.4633, 0.9579], ["O", 0.5393, 0.4343, 0.7593], ["O", 0.8197, 0.6012, 0.7449], ["O", 0.669, 0.7345, 0.7495], ["N", 0.4583, 0.1383, 0.7513], ["Hf", 0.1542, 0.3471, 0.8823], ["O", 0.1298, 0.9185, 0.8918], ["Al", 0.2018, 0.2031, 0.9469], ["O", 0.9891, 0.6747, 0.7922], ["Al", 0.6428, 0.0033, 0.6781], ["Al", 0.6759, 0.0151, 0.9454], ["N", 0.6245, 0.48, 0.9171], ["Al", 0.6014, 0.4734, 0.824], ["O", 0.6796, 0.8197, 0.646], ["O", 0.9891, 0.514, 0.6467], ["Hf", 0.0111, 0.8547, 0.9375], ["Al", 0.9969, 0.6729, 0.6586], ["Al", 0.589, 0.2488, 0.7208], ["O", 0.7201, 0.2974, 0.7525], ["Hf", 0.3488, 0.3217, 0.6712], ["Al", 0.1696, 0.7739, 0.7862], ["O", 0.468, 0.5141, 0.8201], ["Al", 0.0089, 0.321, 0.9404], ["N", 0.5252, 0.0225, 0.958], ["Al", 0.7974, 0.1147, 0.723], ["N", 0.8323, 0.6553, 0.6435], ["Al", 0.8581, 0.0203, 0.8984], ["N", 0.3602, 0.1963, 0.9587], ["Al", 0.6785, 0.5974, 0.7644], ["O", 0.1937, 0.3385, 0.7359], ["Hf", 0.5147, 0.6628, 0.6732], ["N", 0.514, 0.4872, 0.6483], ["Al", 0.3902, 0.0513, 0.9437], ["O", 0.2387, 0.4609, 0.7908], ["O", 0.2164, 0.6811, 0.8101], ["N", 0.0398, 0.48, 0.7457], ["O", 0.627, 0.4371, 0.8595], ["O", 0.6792, 0.8595, 0.9584], ["O", 0.156, 0.3287, 0.9616], ["Al", 0.3212, 0.8016, 0.6617], ["O", 0.7334, 0.611, 0.8023], ["Al", 0.5273, 0.1533, 0.8315], ["Al", 0.8237, 0.8032, 0.6608], ["O", 0.9278, 0.992, 0.864], ["O", 0.5482, 0.8359, 0.6975], ["O", 0.7748, 0.3424, 0.9055], ["Al", 0.6065, 0.9398, 0.8196], ["Hf", 0.0631, 0.3318, 0.7724], ["O", 0.6766, 0.1958, 0.8543], ["Al", 0.2762, 0.0051, 0.7539], ["O", 0.9929, 0.195, 0.9105], ["N", 0.8468, 0.8419, 0.9088], ["Hf", 0.2688, 0.3428, 0.8227], ["N", 0.2957, 0.1275, 0.6486], ["Al", 0.3128, 0.9767, 0.8828], ["O", 0.2087, 0.8218, 0.7467], ["Al", 0.0861, 0.512, 0.8273], ["Hf", 0.5394, 0.7987, 0.7476], ["Hf", 0.8424, 0.3389, 0.6728], ["O", 0.3073, 0.6517, 0.9575], ["O", 0.3038, 0.216, 0.794], ["O", 0.5186, 0.8049, 0.7913], ["Hf", 0.1893, 0.6819, 0.9258], ["O", 0.9824, 0.9616, 0.6486], ["Hf", 0.1959, 0.5063, 0.7165], ["Al", 0.4628, 0.2773, 0.7762], ["O", 0.7112, 0.686, 0.6901], ["Al", 0.6778, 0.4846, 0.6606], ["O", 0.1699, 0.8031, 0.6442], ["O", 0.5637, 0.3059, 0.8093], ["O", 0.6554, 0.0175, 0.7485], ["Al", 0.8344, 0.6493, 0.7088], ["N", 0.935, 0.4623, 0.8507], ["O", 0.9727, 0.924, 0.8103], ["O", 0.3731, 0.0436, 0.8484], ["Al", 0.3389, 0.5257, 0.937], ["O", 0.9437, 0.1492, 0.744], ["N", 0.2002, 0.8552, 0.9515], ["Al", 0.959, 0.8603, 0.877], ["O", 0.4921, 0.6819, 0.911], ["N", 0.5121, 0.8183, 0.8495], ["O", 0.9, 0.7144, 0.8532], ["Al", 0.165, 0.8019, 0.7098], ["Al", 0.5078, 0.8294, 0.8896], ["O", 0.9859, 0.2368, 0.8518], ["O", 0.8408, 0.1732, 0.9578], ["O", 0.3078, 0.3382, 0.9179], ["Al", 0.605, 0.1243, 0.7679], ["Al", 0.0982, 0.1576, 0.7297], ["O", 0.7847, 0.0629, 0.8202], ["Hf", 0.6631, 0.6867, 0.9327], ["O", 0.1423, 0.0528, 0.7509], ["N", 0.4844, 0.9841, 0.6539], ["N", 0.2246, 0.4922, 0.8468], ["Hf", 0.8348, 0.5147, 0.8762], ["O", 0.3747, 0.688, 0.6459], ["O", 0.5608, 0.0631, 0.8034], ["N", 0.6768, 0.0103, 0.9036], ["O", 0.8241, 0.0385, 0.69], ["Al", 0.9942, 0.1815, 0.6702], ["Al", 0.9046, 0.741, 0.8151], ["Hf", 0.8135, 0.4888, 0.9405], ["O", 0.6529, 0.3573, 0.965], ["N", 0.8395, 0.6782, 0.9575], ["Al", 0.4225, 0.1044, 0.6716], ["Al", 0.1362, 0.9944, 0.6721], ["O", 0.3472, 0.4944, 0.6898], ["Hf", 0.4571, 0.3239, 0.8896], ["N", 0.488, 0.2758, 0.6918]]}, "structure_after_r2scan": {"lattice_angstrom": [[9.567, 5.524, 0.0], [-9.567, 5.524, 0.0], [0.0, 0.0, 46.252]], "sites_fractional": [["Ga", 0.9985, 0.4982, 0.6066], ["Ga", 0.1689, 0.8296, 0.6039], ["Ga", 0.9997, 0.994, 0.6069], ["Ga", 0.1616, 0.3241, 0.6083], ["Ga", 0.3372, 0.6622, 0.6057], ["Ga", 0.3244, 0.1563, 0.6086], ["Ga", 0.5008, 0.4942, 0.6074], ["Ga", 0.6657, 0.8288, 0.6053], ["Ga", 0.4984, 0.997, 0.6107], ["Ga", 0.666, 0.3284, 0.6045], ["Ga", 0.8303, 0.6603, 0.6038], ["Ga", 0.8339, 0.1661, 0.6063], ["N", 0.1688, 0.6608, 0.5925], ["N", 0.3359, 0.9969, 0.5931], ["N", 0.1622, 0.1601, 0.5927], ["N", 0.331, 0.4921, 0.594], ["N", 0.5011, 0.8339, 0.5932], ["N", 0.4949, 0.3244, 0.5932], ["N", 0.6628, 0.662, 0.5914], ["N", 0.8345, 0.998, 0.5936], ["N", 0.6637, 0.1588, 0.5935], ["N", 0.8332, 0.4946, 0.5909], ["N", 0.0016, 0.8306, 0.592], ["N", 0.0009, 0.3329, 0.5933], ["Ga", 0.1667, 0.6653, 0.5502], ["Ga", 0.335, 0.0009, 0.5509], ["Ga", 0.1664, 0.166, 0.5508], ["Ga", 0.3329, 0.4983, 0.5511], ["Ga", 0.5003, 0.8347, 0.5508], ["Ga", 0.4987, 0.332, 0.5509], ["Ga", 0.6655, 0.6657, 0.5499], ["Ga", 0.834, 1.0, 0.5507], ["Ga", 0.6655, 0.1646, 0.5509], ["Ga", 0.8336, 0.4992, 0.5496], ["Ga", 0.0004, 0.8338, 0.55], ["Ga", 0.0008, 0.3338, 0.5508], ["N", 0.0, 0.5, 0.5366], ["N", 0.1667, 0.8333, 0.5366], ["N", 0.0, 0.0, 0.5366], ["N", 0.1667, 0.3333, 0.5366], ["N", 0.3333, 0.6667, 0.5366], ["N", 0.3333, 0.1667, 0.5366], ["N", 0.5, 0.5, 0.5366], ["N", 0.6667, 0.8333, 0.5366], ["N", 0.5, 0.0, 0.5366], ["N", 0.6667, 0.3333, 0.5366], ["N", 0.8333, 0.6667, 0.5366], ["N", 0.8333, 0.1667, 0.5366], ["Ga", 0.0, 0.5, 0.4943], ["Ga", 0.1667, 0.8333, 0.4943], ["Ga", 0.0, 0.0, 0.4943], ["Ga", 0.1667, 0.3333, 0.4943], ["Ga", 0.3333, 0.6667, 0.4943], ["Ga", 0.3333, 0.1667, 0.4943], ["Ga", 0.5, 0.5, 0.4943], ["Ga", 0.6667, 0.8333, 0.4943], ["Ga", 0.5, 0.0, 0.4943], ["Ga", 0.6667, 0.3333, 0.4943], ["Ga", 0.8333, 0.6667, 0.4943], ["Ga", 0.8333, 0.1667, 0.4943], ["N", 0.1667, 0.6667, 0.4805], ["N", 0.3333, 1.0, 0.4805], ["N", 0.1667, 0.1667, 0.4805], ["N", 0.3333, 0.5, 0.4805], ["N", 0.5, 0.8333, 0.4805], ["N", 0.5, 0.3333, 0.4805], ["N", 0.6667, 0.6667, 0.4805], ["N", 0.8333, 1.0, 0.4805], ["N", 0.6667, 0.1667, 0.4805], ["N", 0.8333, 0.5, 0.4805], ["N", 0.0, 0.8333, 0.4805], ["N", 1.0, 0.3333, 0.4805], ["Ga", 0.1667, 0.6667, 0.4382], ["Ga", 0.3333, 1.0, 0.4382], ["Ga", 0.1667, 0.1667, 0.4382], ["Ga", 0.3333, 0.5, 0.4382], ["Ga", 0.5, 0.8333, 0.4382], ["Ga", 0.5, 0.3333, 0.4382], ["Ga", 0.6667, 0.6667, 0.4382], ["Ga", 0.8333, 1.0, 0.4382], ["Ga", 0.6667, 0.1667, 0.4382], ["Ga", 0.8333, 0.5, 0.4382], ["Ga", 0.0, 0.8333, 0.4382], ["Ga", 1.0, 0.3333, 0.4382], ["N", 0.0, 0.5, 0.4243], ["N", 0.1667, 0.8333, 0.4243], ["N", 0.0, 0.0, 0.4243], ["N", 0.1667, 0.3333, 0.4243], ["N", 0.3333, 0.6667, 0.4243], ["N", 0.3333, 0.1667, 0.4243], ["N", 0.5, 0.5, 0.4243], ["N", 0.6667, 0.8333, 0.4243], ["N", 0.5, 0.0, 0.4243], ["N", 0.6667, 0.3333, 0.4243], ["N", 0.8333, 0.6667, 0.4243], ["N", 0.8333, 0.1667, 0.4243], ["Ga", 0.0, 0.5, 0.382], ["Ga", 0.1667, 0.8333, 0.382], ["Ga", 0.0, 0.0, 0.382], ["Ga", 0.1667, 0.3333, 0.382], ["Ga", 0.3333, 0.6667, 0.382], ["Ga", 0.3333, 0.1667, 0.382], ["Ga", 0.5, 0.5, 0.382], ["Ga", 0.6667, 0.8333, 0.382], ["Ga", 0.5, 0.0, 0.382], ["Ga", 0.6667, 0.3333, 0.382], ["Ga", 0.8333, 0.6667, 0.382], ["Ga", 0.8333, 0.1667, 0.382], ["N", 0.1667, 0.6667, 0.3682], ["N", 0.3333, 1.0, 0.3682], ["N", 0.1667, 0.1667, 0.3682], ["N", 0.3333, 0.5, 0.3682], ["N", 0.5, 0.8333, 0.3682], ["N", 0.5, 0.3333, 0.3682], ["N", 0.6667, 0.6667, 0.3682], ["N", 0.8333, 1.0, 0.3682], ["N", 0.6667, 0.1667, 0.3682], ["N", 0.8333, 0.5, 0.3682], ["N", 0.0, 0.8333, 0.3682], ["N", 1.0, 0.3333, 0.3682], ["H", 0.3333, 1.0, 0.3461], ["H", 0.1667, 0.1667, 0.3461], ["H", 0.3333, 0.5, 0.3461], ["H", 0.5, 0.8333, 0.3461], ["H", 0.6667, 0.6667, 0.3461], ["H", 0.6667, 0.1667, 0.3461], ["H", 0.8333, 0.5, 0.3461], ["H", 0.0, 0.8333, 0.3461], ["H", 1.0, 0.3333, 0.3461], ["Ga", 0.9976, 0.4994, 1.0], ["Ga", 0.173, 0.8408, 0.995], ["Ga", 0.0063, 0.0071, 0.9976], ["Ga", 0.1663, 0.3364, 0.0038], ["Ga", 0.3311, 0.6717, 0.9986], ["Ga", 0.338, 0.1725, 0.0007], ["Ga", 0.4964, 0.5125, 0.0012], ["Ga", 0.6684, 0.8386, 0.9994], ["Ga", 0.5029, 0.0046, 0.9984], ["Ga", 0.664, 0.336, 0.0046], ["Ga", 0.835, 0.673, 0.9993], ["Ga", 0.8336, 0.1701, 0.9997], ["N", 0.1637, 0.6704, 0.012], ["N", 0.3349, 0.0027, 0.0132], ["N", 0.1697, 0.1711, 0.0146], ["N", 0.3284, 0.5068, 0.0152], ["N", 0.4994, 0.8346, 0.0131], ["N", 0.4987, 0.3426, 0.0155], ["N", 0.6694, 0.674, 0.014], ["N", 0.8372, 0.0047, 0.0129], ["N", 0.6693, 0.1703, 0.0147], ["N", 0.8357, 0.5055, 0.0142], ["N", 0.0055, 0.839, 0.0124], ["N", 0.9981, 0.3351, 0.0143], ["Ga", 0.1666, 0.6682, 0.0549], ["Ga", 0.333, 0.9994, 0.0553], ["Ga", 0.1668, 0.1661, 0.0564], ["Ga", 0.3332, 0.5017, 0.0567], ["Ga", 0.4998, 0.8333, 0.0554], ["Ga", 0.4987, 0.3343, 0.0569], ["Ga", 0.6677, 0.6681, 0.056], ["Ga", 0.8344, 0.0004, 0.0553], ["Ga", 0.6667, 0.1659, 0.0564], ["Ga", 0.8346, 0.502, 0.0563], ["Ga", 0.002, 0.8346, 0.0548], ["Ga", 0.9988, 0.3334, 0.0565], ["N", 0.0, 0.5, 0.07], ["N", 0.1667, 0.8333, 0.07], ["N", 0.0, 0.0, 0.07], ["N", 0.1667, 0.3333, 0.07], ["N", 0.3333, 0.6667, 0.07], ["N", 0.3333, 0.1667, 0.07], ["N", 0.5, 0.5, 0.07], ["N", 0.6667, 0.8333, 0.07], ["N", 0.5, 0.0, 0.07], ["N", 0.6667, 0.3333, 0.07], ["N", 0.8333, 0.6667, 0.07], ["N", 0.8333, 0.1667, 0.07], ["Ga", 0.0, 0.5, 0.1123], ["Ga", 0.1667, 0.8333, 0.1123], ["Ga", 0.0, 0.0, 0.1123], ["Ga", 0.1667, 0.3333, 0.1123], ["Ga", 0.3333, 0.6667, 0.1123], ["Ga", 0.3333, 0.1667, 0.1123], ["Ga", 0.5, 0.5, 0.1123], ["Ga", 0.6667, 0.8333, 0.1123], ["Ga", 0.5, 0.0, 0.1123], ["Ga", 0.6667, 0.3333, 0.1123], ["Ga", 0.8333, 0.6667, 0.1123], ["Ga", 0.8333, 0.1667, 0.1123], ["N", 0.1667, 0.6667, 0.1261], ["N", 0.3333, 1.0, 0.1261], ["N", 0.1667, 0.1667, 0.1261], ["N", 0.3333, 0.5, 0.1261], ["N", 0.5, 0.8333, 0.1261], ["N", 0.5, 0.3333, 0.1261], ["N", 0.6667, 0.6667, 0.1261], ["N", 0.8333, 1.0, 0.1261], ["N", 0.6667, 0.1667, 0.1261], ["N", 0.8333, 0.5, 0.1261], ["N", 0.0, 0.8333, 0.1261], ["N", 1.0, 0.3333, 0.1261], ["Ga", 0.1667, 0.6667, 0.1685], ["Ga", 0.3333, 1.0, 0.1685], ["Ga", 0.1667, 0.1667, 0.1685], ["Ga", 0.3333, 0.5, 0.1685], ["Ga", 0.5, 0.8333, 0.1685], ["Ga", 0.5, 0.3333, 0.1685], ["Ga", 0.6667, 0.6667, 0.1685], ["Ga", 0.8333, 1.0, 0.1685], ["Ga", 0.6667, 0.1667, 0.1685], ["Ga", 0.8333, 0.5, 0.1685], ["Ga", 0.0, 0.8333, 0.1685], ["Ga", 1.0, 0.3333, 0.1685], ["N", 0.0, 0.5, 0.1823], ["N", 0.1667, 0.8333, 0.1823], ["N", 0.0, 0.0, 0.1823], ["N", 0.1667, 0.3333, 0.1823], ["N", 0.3333, 0.6667, 0.1823], ["N", 0.3333, 0.1667, 0.1823], ["N", 0.5, 0.5, 0.1823], ["N", 0.6667, 0.8333, 0.1823], ["N", 0.5, 0.0, 0.1823], ["N", 0.6667, 0.3333, 0.1823], ["N", 0.8333, 0.6667, 0.1823], ["N", 0.8333, 0.1667, 0.1823], ["Ga", 0.0, 0.5, 0.2246], ["Ga", 0.1667, 0.8333, 0.2246], ["Ga", 0.0, 0.0, 0.2246], ["Ga", 0.1667, 0.3333, 0.2246], ["Ga", 0.3333, 0.6667, 0.2246], ["Ga", 0.3333, 0.1667, 0.2246], ["Ga", 0.5, 0.5, 0.2246], ["Ga", 0.6667, 0.8333, 0.2246], ["Ga", 0.5, 0.0, 0.2246], ["Ga", 0.6667, 0.3333, 0.2246], ["Ga", 0.8333, 0.6667, 0.2246], ["Ga", 0.8333, 0.1667, 0.2246], ["N", 0.1667, 0.6667, 0.2384], ["N", 0.3333, 1.0, 0.2384], ["N", 0.1667, 0.1667, 0.2384], ["N", 0.3333, 0.5, 0.2384], ["N", 0.5, 0.8333, 0.2384], ["N", 0.5, 0.3333, 0.2384], ["N", 0.6667, 0.6667, 0.2384], ["N", 0.8333, 1.0, 0.2384], ["N", 0.6667, 0.1667, 0.2384], ["N", 0.8333, 0.5, 0.2384], ["N", 0.0, 0.8333, 0.2384], ["N", 1.0, 0.3333, 0.2384], ["H", 0.3333, 1.0, 0.2605], ["H", 0.1667, 0.1667, 0.2605], ["H", 0.3333, 0.5, 0.2605], ["H", 0.5, 0.8333, 0.2605], ["H", 0.6667, 0.6667, 0.2605], ["H", 0.6667, 0.1667, 0.2605], ["H", 0.8333, 0.5, 0.2605], ["H", 0.0, 0.8333, 0.2605], ["H", 1.0, 0.3333, 0.2605], ["N", 0.6844, 0.1749, 0.6997], ["Hf", 0.887, 0.4796, 0.7688], ["O", 0.3354, 0.8304, 0.8967], ["O", 0.7873, 0.4881, 0.6908], ["O", 0.2164, 0.6974, 0.6922], ["N", 0.288, 0.2908, 0.8632], ["N", 0.1555, 0.477, 0.9166], ["Al", 0.1277, 0.0556, 0.7924], ["N", 0.0016, 0.7799, 0.6924], ["Al", 0.8486, 0.2711, 0.837], ["O", 0.3491, 0.6505, 0.7395], ["O", 0.9766, 0.6278, 0.9105], ["O", 0.0021, 0.3315, 0.691], ["O", 0.8483, 0.1887, 0.6464], ["N", 0.0485, 0.0263, 0.9574], ["Hf", 0.384, 0.6592, 0.824], ["O", 0.6857, 0.3415, 0.6443], ["O", 0.2686, 0.9758, 0.6948], ["N", 0.4517, 0.1348, 0.904], ["O", 0.066, 0.1795, 0.8033], ["Al", 0.6434, 0.1683, 0.894], ["N", 0.9289, 0.37, 0.8001], ["O", 0.2166, 0.9532, 0.7913], ["Al", 0.9354, 0.0738, 0.8307], ["O", 0.146, 0.2844, 0.6476], ["O", 0.1062, 0.1288, 0.6929], ["Al", 0.5075, 0.3769, 0.9507], ["N", 0.4759, 0.5217, 0.9606], ["O", 0.9646, 0.4554, 0.959], ["O", 0.5345, 0.4392, 0.7601], ["O", 0.8153, 0.6045, 0.7451], ["O", 0.6658, 0.7388, 0.7498], ["N", 0.4529, 0.1417, 0.7516], ["Hf", 0.1475, 0.3483, 0.8823], ["O", 0.1273, 0.9196, 0.892], ["Al", 0.1968, 0.1956, 0.9469], ["O", 0.9845, 0.677, 0.7925], ["Al", 0.6371, 0.0054, 0.6783], ["Al", 0.671, 0.0131, 0.9452], ["N", 0.6169, 0.478, 0.9175], ["Al", 0.5975, 0.4767, 0.8244], ["O", 0.6756, 0.8188, 0.6458], ["O", 0.986, 0.5152, 0.6473], ["Hf", 0.0054, 0.8503, 0.9374], ["Al", 0.9953, 0.6749, 0.6589], ["Al", 0.5837, 0.2503, 0.721], ["O", 0.7147, 0.3, 0.7526], ["Hf", 0.347, 0.324, 0.6717], ["Al", 0.165, 0.7763, 0.7864], ["O", 0.4637, 0.517, 0.8209], ["Al", 0.9992, 0.3166, 0.9403], ["N", 0.5219, 0.0211, 0.9585], ["Al", 0.7917, 0.1161, 0.7231], ["N", 0.8299, 0.6566, 0.6439], ["Al", 0.8528, 0.0195, 0.8983], ["N", 0.3573, 0.1937, 0.9592], ["Al", 0.6748, 0.6014, 0.7647], ["O", 0.1877, 0.3392, 0.7366], ["Hf", 0.5121, 0.6652, 0.6737], ["N", 0.5127, 0.4891, 0.6488], ["Al", 0.388, 0.0501, 0.9436], ["O", 0.2287, 0.4617, 0.7918], ["O", 0.2123, 0.6847, 0.8106], ["N", 0.0363, 0.4825, 0.7458], ["O", 0.6242, 0.4395, 0.8598], ["O", 0.673, 0.8569, 0.9587], ["O", 0.1557, 0.3285, 0.9622], ["Al", 0.3182, 0.8016, 0.6619], ["O", 0.7286, 0.6155, 0.8027], ["Al", 0.523, 0.156, 0.8312], ["Al", 0.8192, 0.804, 0.6608], ["O", 0.9238, 0.9931, 0.8641], ["O", 0.5414, 0.8372, 0.6974], ["O", 0.7707, 0.344, 0.9053], ["Al", 0.6023, 0.9431, 0.8185], ["Hf", 0.0556, 0.3303, 0.7731], ["O", 0.6711, 0.197, 0.8542], ["Al", 0.2705, 0.0079, 0.7543], ["O", 0.9864, 0.1923, 0.911], ["N", 0.8447, 0.8428, 0.9092], ["Hf", 0.265, 0.3464, 0.823], ["N", 0.2904, 0.1276, 0.649], ["Al", 0.3096, 0.9784, 0.8826], ["O", 0.2056, 0.825, 0.7471], ["Al", 0.0825, 0.5147, 0.8272], ["Hf", 0.5355, 0.8017, 0.7477], ["Hf", 0.8377, 0.3392, 0.6732], ["O", 0.2973, 0.6417, 0.9585], ["O", 0.299, 0.2179, 0.7944], ["O", 0.5133, 0.8075, 0.7909], ["Hf", 0.1912, 0.6837, 0.9255], ["O", 0.9782, 0.9616, 0.6489], ["Hf", 0.1931, 0.5079, 0.7173], ["Al", 0.4578, 0.281, 0.7765], ["O", 0.7089, 0.6908, 0.6905], ["Al", 0.6758, 0.4858, 0.6603], ["O", 0.1677, 0.8028, 0.6444], ["O", 0.5585, 0.3092, 0.8096], ["O", 0.6499, 0.0203, 0.7486], ["Al", 0.8303, 0.6513, 0.709], ["N", 0.9314, 0.4624, 0.8508], ["O", 0.968, 0.9265, 0.8107], ["O", 0.3693, 0.0486, 0.8485], ["Al", 0.3052, 0.4921, 0.9421], ["O", 0.9368, 0.1486, 0.7441], ["N", 0.1977, 0.851, 0.952], ["Al", 0.9565, 0.8626, 0.877], ["O", 0.5098, 0.7006, 0.9077], ["N", 0.5101, 0.8253, 0.8487], ["O", 0.8988, 0.7168, 0.8533], ["Al", 0.1629, 0.8038, 0.7102], ["Al", 0.5108, 0.8398, 0.8883], ["O", 0.9798, 0.2375, 0.852], ["O", 0.8372, 0.169, 0.9585], ["O", 0.2993, 0.3317, 0.9189], ["Al", 0.5997, 0.1273, 0.7678], ["Al", 0.0917, 0.1583, 0.73], ["O", 0.7803, 0.0658, 0.8199], ["Hf", 0.6514, 0.6863, 0.9314], ["O", 0.1363, 0.0551, 0.7514], ["N", 0.4802, 0.9851, 0.6542], ["N", 0.2206, 0.4961, 0.8475], ["Hf", 0.834, 0.5182, 0.8759], ["O", 0.3712, 0.6881, 0.6461], ["O", 0.5561, 0.0666, 0.8031], ["N", 0.6746, 0.0148, 0.9036], ["O", 0.8174, 0.0387, 0.6901], ["Al", 0.9885, 0.1818, 0.6705], ["Al", 0.9005, 0.7438, 0.8152], ["Hf", 0.809, 0.4884, 0.9403], ["O", 0.6501, 0.3606, 0.9655], ["N", 0.8387, 0.6771, 0.9579], ["Al", 0.4168, 0.1043, 0.6719], ["Al", 0.1313, 0.9957, 0.6727], ["O", 0.3474, 0.496, 0.6905], ["Hf", 0.4531, 0.3245, 0.8895], ["N", 0.4814, 0.2751, 0.6922]]}, "definitions": "The barrier for holes is the channel's valence edge less the insulator's, and that for electrons is the insulator's conduction edge less the channel's. By our own rule, the glass's valence edge passes over one filled level for every 20 anions, which in oxides usually puts it 0.2 to 0.7 eV under the highest, and with nitrogen can put it further. Its conduction edge passes over up to as many empty levels that are spread over fewer than ten atoms.", "run_times": ["r²SCAN and HSE06 on the channel's crystal (4 atoms): 11 s on 16 vCPUs (Intel Xeon).", "melt, quench and vibrations of the glass with PET-MAD, 6 runs (122 atoms): 1,788 to 2,610 s each on 4 vCPUs (AMD EPYC, Intel Xeon).", "r²SCAN relaxation of the glass in the DFT code, 6 runs (122 atoms): 153 to 693 s each on 16 vCPUs (AMD EPYC).", "levels of the glass in the DFT code, once with HSE06 and twice with dielectric-dependent PBE0, 6 runs (122 atoms): 315 to 506 s each on 16 vCPUs (AMD EPYC).", "melt and quench of the insulator on the channel with PET-MAD, 10 runs (305 atoms): 1,012 to 1,659 s each on 16 vCPUs (AMD EPYC, Intel Xeon).", "r²SCAN relaxation of the stack in the DFT code, 10 runs (395 atoms): 404 to 1,120 s each on 16 vCPUs (Intel Xeon)."]}